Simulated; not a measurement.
{"formula": "Ru2Sn3", "space_group": "Pcca", "property": "Mössbauer parameters", "of": {"nucleus": "99Ru"}, "method": {"name": "r²SCAN", "program": "dft", "known_error": "In our tests its isomer shifts missed 11 measured ones by 0.06 mm/s on average, of a range of 1.9."}, "notes": ["The parameters are for atoms at rest. Velocities are for the γ ray of 89.4 keV. The coupling is eQVzz, for the excited level's tabulated quadrupole moment Q of +231 mb (Stone, IAEA, INDC(NDS)-0833, 2021). A site's number counts its element's sites in the structure's order.", "The isomer shift is against Ru metal, from the density at the nucleus by a straight line that is fitted to the measured shifts of 11 sites. Four of those are complex ions, which we calculated in salts of our own choice. We haven't compared this nucleus's calculated couplings with measured ones.", "Spin–orbit coupling is left out, which can move the gradients at and beside Sn. In our tests it moved some heavy elements' by next to nothing, and Bi's in Bi₂Se₃ by over half."], "caution": "The crystal's structure or ground state is in some doubt; see the notes after the results.", "values": {"sites": {"Ru1": {"isomer_shift_mm_per_s": -0.68, "quadrupole_coupling_mm_per_s": -0.47, "Vzz_1e21_V_per_m2": -6.09, "asymmetry": 0.75, "Vzz_axis": "along c"}, "Ru2": {"isomer_shift_mm_per_s": -0.72, "quadrupole_coupling_mm_per_s": 0.15, "Vzz_1e21_V_per_m2": 1.88, "asymmetry": 0.01, "Vzz_axis": "at 47° to its shortest bond (to Sn)"}}, "mean_isomer_shift_mm_per_s": -0.7}, "structure": {"cell": {"a": 6.187, "b": 6.203, "c": 9.974}, "sites": [["Ru", "4d", 0.25, 0, 0.0631], ["Ru", "4e", 0.25, 0.5, 0.1888], ["Sn", "4c", 0, 0.1552, 0.25], ["Sn", "8f", 0.0838, 0.3023, 0.9175]], "relaxed_in": "r²SCAN", "starting_structure": "a guess, made by putting other elements into another crystal's structure, and relaxing or resizing it with learned potentials"}, "ground_state": {"method": "r²SCAN", "program": "dft", "energy_above_hull_meV_per_atom": 0, "magnetic_order": "none"}, "notes_on_the_results": {"notes": ["By Löwdin's projections, Ru1's d orbitals hold 7.65 electrons, and dxy + dx²−y² − (dxz + dyz)/2 − dz² is −0.13, with z along the axis of Vzz; Ru2's d orbitals hold 7.62 electrons, and dxy + dx²−y² − (dxz + dyz)/2 − dz² is +0.04, with z along the axis of Vzz. These counts move charge from anions to cations, so they compare only between sites with like neighbours, and to about 0.03 electron. A positive imbalance makes Vzz more positive, but uneven p orbitals, which aren't counted, often outweigh it.", "The remaining notes are on the crystal's structure and ground state.", "The ground state's bands, in r²SCAN, touch or overlap only slightly, and that functional can close a real gap.", "Spin–orbit coupling takes the ground state's density of states at the Fermi level from 0.04 to 0.00 per eV per atom."]}, "run_times": {"this_property": ["r²SCAN single point with electric field gradients, 2 runs (20 atoms): 21 s (240 k-points) and 38 s (480 k-points) on 16 vCPUs (Intel Xeon).", "r²SCAN single point (20 atoms, 240 k-points): 51 s on 16 vCPUs (Intel Xeon).", "Together these used 29 vCPU-minutes."]}}